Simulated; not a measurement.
{"formula": "AlPS4", "space_group": "C2/m", "property": "orbital make-up of the electronic states", "method": {"name": "r²SCAN+rVV10, with Löwdin's projections of the states", "program": "our DFT code", "known_error": "In our tests on 61 crystals, our DFT code and VASP agreed within 0.05 eV on a centre and 1 point on a share nine times in ten, but another choice of orbitals often changes a share by 10 to 60% of itself, and typically moves a centre by 0.1 eV, or by 0.3 for an early metal's d and 0.7 for a metal's p."}, "notes": ["Our DFT code projects the states on free atoms' orbitals, made orthogonal by Löwdin's method, and our own script averages over energy, so counts and shares are approximate.", "A shell's centre is the mean energy of the middle 80% of its filled states, over all its element's atoms, and its marks are the means around their 10% and 90% points. Its count includes its share of the bonds, so a formally empty shell has one too.", "Energies are from the valence-band top, and states are counted down to −17 eV. A shell may have gaps between its marks, so its centre is a mean and needn't be a level. Weight in a distant band can pull a mark far out, and the centre too.", "The shares of the highest filled and the lowest empty state are means over any states that are degenerate with them. Those within 0.3 eV can differ, since a flatter band nearby can outweigh that state.", "The remaining notes are on the crystal's structure and ground state.", "The gap in r²SCAN+rVV10 is typically 20 to 30% too narrow, by our tests."], "caution": "Some of these results are doubtful; see the notes after them.", "structure": {"cell": {"a": 10.894, "b": 7.305, "c": 6.149, "beta": 91.36}, "sites": [["Al", "4g", 0, 0.2431, 0], ["P", "4i", 0.2015, 0, 0.8404], ["S", "4i", 0.1316, 0, 0.1516], ["S", "4i", 0.393, 0, 0.8084], ["S", "8j", 0.1329, 0.2317, 0.7036]], "relaxed_in": "r²SCAN+rVV10", "starting_structure": "a calculated one from the Open Quantum Materials Database"}, "values": {"filled_shells": {"Al 3p": {"electrons_per_atom": 1.7, "centre_eV": null, "lower_mark_eV": null, "upper_mark_eV": -2.0}, "P 3p": {"electrons_per_atom": 2.8, "centre_eV": null, "lower_mark_eV": null, "upper_mark_eV": -3.8}, "S 3p": {"electrons_per_atom": 4.5, "centre_eV": -2.78, "lower_mark_eV": -6.4, "upper_mark_eV": -0.6}}, "shares_within_0.3_eV_of_the_valence_band_top_percent": {"S 3p": 95, "P 3p": 1, "Al 3p": 1, "the rest": 3}, "shares_within_0.3_eV_of_the_conduction_band_bottom_percent": {"S 3p": 47, "P 3p": 7, "Al 3p": 2, "the rest": 43}, "shares_of_the_highest_filled_state_percent": {"S 3p": 95, "P 3p": 2, "the rest": 3}, "shares_of_the_lowest_empty_state_percent": {"S 3p": 47, "P 3p": 7, "Al 3p": 3, "the rest": 43}}, "ground_state": {"method": "r²SCAN+rVV10", "program": "our DFT code", "energy_above_hull_meV_per_atom": 7, "magnetic_order": "none"}, "notes_on_the_results": {"notes": ["Part of Al 3p lies far down, among the s bands, which pull its lower mark down to −14.8 eV, and can pull its centre too, which comes out at −6.99 eV, so neither is given as a value.", "Part of P 3p lies far down, among the s bands, which pull its lower mark down to −13.4 eV, and can pull its centre too, which comes out at −7.74 eV, so neither is given as a value.", "The rest of the states lies in shells that aren't named, such as most elements' outer s, or in no orbital, as between the atoms. At the conduction-band bottom it is so large that the named shells are a poor description.", "The remaining notes are on the crystal's structure and ground state.", "The crystal lies 7 meV per atom above another structure of this formula, one built by analogy with a form of GaPS₄, in space group P2_1/c."]}, "run_times": {"this_property": ["Our DFT code, r²SCAN+rVV10 single point with density of states (12 atoms, 4×4×4 k-mesh, 9×9×9 k-mesh for the density of states): 25 s on 16 vCPUs (Intel Xeon)."]}}